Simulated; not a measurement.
{"formula": "C26H26F6N8O6Si", "space_group": "P-1", "property": "effective masses", "method": {"name": "r²SCAN+rVV10 without spin–orbit coupling or phonons, as the bare bands' conductivity masses, averaged over each edge's carriers at 300 K", "program": "The DFT code and BoltzTraP2 26.3.1"}, "notes": ["A carrier's mass is the harmonic mean over directions.", "The distance to the next band is the least at one k-point, among the states within 0.1 eV of the edge.", "A density-of-states mass gives the effective density of states at 300 K, and can lie under the conductivity mass where a band isn't parabolic.", "Values are capped at 50 mₑ. A heavier mass is only rough, and the interpolation's noise can make it far too light.", "Coordinates of k are in the reciprocal axes of the conventional cell.", "The remaining notes are on the crystal's structure and ground state.", "In a crystal of molecules, the gap in r²SCAN+rVV10 was typically 35 to 45% narrower than by G₀W₀ in our tests."], "values": {"electron_mass_mₑ": 7.1, "electron_masses_by_direction_mₑ": {"at 2° from a": 3.8, "at 15° from the normal to the ab plane": 7.2, "at 15° from b": "over 50"}, "electron_density_of_states_mass_mₑ": 5.8, "effective_density_of_conduction_states_at_300_K_per_cm3": 3.5e+20, "conduction_bottom_at": "zone-boundary point k = (0.5, −0.5, 0)", "distance_to_the_next_conduction_band_eV": 0.04, "hole_mass_mₑ": 5.5, "hole_masses_by_direction_mₑ": {"along b": 2.6, "at 5° from a": 6.2, "normal to the ab plane": "over 50"}, "hole_density_of_states_mass_mₑ": 4.8, "effective_density_of_valence_states_at_300_K_per_cm3": 2.7e+20, "valence_top_at": "zone-boundary point k = (0, 0, 0.5)", "distance_to_the_next_valence_band_eV": 0.28}, "structure": {"cell": {"a": 6.304, "b": 7.644, "c": 14.89, "alpha": 105.18, "beta": 99.74, "gamma": 93.71}, "sites": [["Si", "1a", 0, 0, 0], ["C", "2i", 0.0886, 0.7698, 0.4483], ["C", "2i", 0.0848, 0.2143, 0.3911], ["C", "2i", 0.1245, 0.8716, 0.6165], ["C", "2i", 0.1189, 0.3156, 0.5606], ["C", "2i", 0.2123, 0.8629, 0.5369], ["C", "2i", 0.2052, 0.3096, 0.4811], ["C", "2i", 0.2671, 0.4938, 0.8882], ["C", "2i", 0.36, 0.2795, 0.3003], ["C", "2i", 0.3865, 0.7143, 0.8048], ["C", "2i", 0.4166, 0.5478, 0.8398], ["C", "2i", 0.3994, 0.7134, 0.145], ["C", "2i", 0.4148, 0.5578, 0.1763], ["C", "2i", 0.4475, 0.2388, 0.9029], ["O", "2i", 0.0511, 0.697, 0.286], ["O", "2i", 0.3547, 0.8437, 0.3715], ["O", "2i", 0.4678, 0.4085, 0.3614], ["N", "2i", 0.1709, 0.7697, 0.3642], ["N", "2i", 0.1654, 0.1953, 0.3087], ["N", "2i", 0.2872, 0.3438, 0.918], ["N", "2i", 0.4219, 0.2051, 0.2163], ["H", "2i", 0.0792, 0.1051, 0.249], ["H", "2i", 0.1328, 0.5693, 0.9051], ["H", "2i", 0.2172, 0.9481, 0.6856], ["H", "2i", 0.1775, 0.3057, 0.9554], ["H", "2i", 0.2155, 0.3845, 0.6296], ["H", "2i", 0.2615, 0.6747, 0.7402], ["H", "2i", 0.2691, 0.7963, 0.1579], ["H", "2i", 0.3264, 0.8171, 0.8575], ["H", "2i", 0.2939, 0.5205, 0.2136], ["H", "2i", 0.3721, 0.9303, 0.5427], ["H", "2i", 0.3657, 0.3758, 0.4887], ["H", "2i", 0.3167, 0.1171, 0.162], ["H", "2i", 0.4479, 0.1236, 0.932], ["F", "2i", -0.0027, 0.0028, 0.1143], ["F", "2i", 0.0399, 0.2332, 0.0314], ["F", "2i", 0.2697, -0.0044, 0.0198]], "relaxed_in": "r²SCAN+rVV10", "starting_structure": "a measured one from the Crystallography Open Database"}, "ground_state": {"method": "r²SCAN+rVV10", "program": "dft", "energy_above_hull_meV_per_atom": 267, "magnetic_order": "none"}, "notes_on_the_results": {"notes": ["Electrons, whose edge lies at the zone-boundary point k = (0.5, −0.5, 0): 3.75 mₑ at 2° from a, 7.21 at 15° from the normal to the ab plane and 63 at 15° from b, with a harmonic mean of 7.13. Their density-of-states mass, with all bands and valleys, is 5.78 mₑ. At the edge's own wavevector, the next band lies 0.28 eV higher. Among the states within 0.1 eV of the edge, that vertical distance falls to about 0.04 eV.", "Holes, whose edge lies at the zone-boundary point k = (0, 0, 0.5): 2.60 mₑ along b, 6.18 at 5° from a and 13000 normal to the ab plane, with a harmonic mean of 5.49. Their density-of-states mass, with all bands and valleys, is 4.82 mₑ. At the edge's own wavevector, the next band lies 0.45 eV lower. Among the states within 0.1 eV of the edge, that vertical distance falls to about 0.28 eV."], "on_the_method": {"known_error": "We have no test on crystals of molecules or on bands as narrow as its electrons' and holes', whose masses depend strongly on the functional, and whose real carriers often hop as small polarons."}}, "run_times": {"this_property": ["r²SCAN+rVV10 single point with band energies, 4 runs (73 atoms, 18 k-points): from 37 s (bands at 52 k-points) to 72 s (bands at 301 k-points) on 16 vCPUs, summing to 3.2 min.", "BoltzTraP2, band interpolation and Boltzmann transport (73 atoms, 5 bands, 313 irreducible k-points): 2 s on 4 vCPUs (Intel Xeon).", "Together these used 51 vCPU-minutes."]}}